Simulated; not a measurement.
{"formula": "Na3Eu(CO3)3", "space_group": "Ama2", "property": "piezoelectric response", "method": {"name": "r²SCAN, from the Berry phases and stresses of strained cells, the Born charges and the vibrations at Γ, at 0 K, with those charges from Berry phases, and with the electronic permittivity in HSE06, in its magnetic order and averaged over that order's domains", "program": "dft", "known_error": "In our tests of r²SCAN on three crystals like wurtzite, d₃₃ was 2 to 20% from the measured one, and a soft crystal's coefficients, or those whose electrons' and atoms' parts largely cancel, can be much further off; none of those tests was on a magnet."}, "notes": ["The coefficients are the independent ones of one structural domain, in Voigt's notation, with x along a and y in the plane of a and b. e is for a held strain, and d for a free crystal. Both change sign in the inverted crystal.", "The remaining notes are on the crystal's structure and ground state.", "r²SCAN puts Eu's filled 4f levels too high, which narrows the gap of a compound of divalent Eu or closes it, and its volume can be 5% too small. It also binds trivalent Eu too weakly, by about 0.6 eV for each Eu atom beyond its usual error, in our test against measurement.", "Beside the open 4f shell of trivalent Ce, Eu or Yb, the gap in r²SCAN usually opens at the 4f levels, and was 4 to 8 times too narrow in our tests on five oxides.", "r²SCAN can choose the wrong magnetic order, or give one to a crystal that really has none."], "caution": "The crystal's structure or ground state is in some doubt; see the notes after the results.", "structure": {"cell": {"a": 9.941, "b": 11.006, "c": 7.144}, "sites": [["Na", "4a", 0, 0, 0], ["Na", "4b", 0.25, 0.0164, 0.3189], ["Na", "4b", 0.25, 0.2936, 0.4327], ["Eu", "4b", 0.25, 0.2266, 0.9293], ["C", "4b", 0.25, 0.0105, 0.703], ["C", "8c", 0.0011, 0.2976, 0.7582], ["O", "4b", 0.25, 0.0076, 0.8858], ["O", "4b", 0.25, 0.1146, 0.6231], ["O", "4b", 0.25, 0.4118, 0.1094], ["O", "8c", 0.0098, 0.1984, 0.8507], ["O", "8c", 0.1101, 0.3584, 0.7273], ["O", "8c", 0.1127, 0.1624, 0.2011]], "relaxed_in": "r²SCAN", "starting_structure": "a measured one from the Crystallography Open Database"}, "values": {"largest_longitudinal_e_C_per_m2": 0.25, "largest_longitudinal_d_pC_per_N": 3.3, "largest_shear_d_pC_per_N": 6.2, "size_of_hydrostatic_d_pC_per_N": 1.3, "largest_longitudinal_g_mV_m_per_N": 53.9, "largest_thickness_coupling_k2_percent": 1.0, "largest_shear_thickness_coupling_k2_percent": 2.1, "largest_clamped_film_e31f_C_per_m2": 0.3, "largest_harvesting_figure_GPa": 1.5, "e_C_per_m2": {"e15": -0.1, "e24": -0.2, "e31": -0.19, "e32": -0.28, "e33": 0.05}, "d_pC_per_N": {"d15": -3.7, "d24": -6.0, "d31": -1.8, "d32": -2.9, "d33": 3.3}, "elastic_constants_GPa": {"C11": 134, "C12": 34.0, "C13": 42.5, "C22": 121, "C23": 40.5, "C33": 72.2, "C44": 33.2, "C55": 27.3, "C66": 26.8}}, "ground_state": {"method": "r²SCAN", "program": "dft", "energy_above_hull_meV_per_atom": 0, "magnetic_order": "ferromagnetic", "kind_of_order_is_decided_in_this_method": false}, "notes_on_the_results": {"notes": ["Perturbation theory here doesn't take r²SCAN with spin, so the electronic permittivity, on which k² and g rest in part, is HSE06's. In our tests HSE06's electronic permittivity was 5% below the measured one in MnO, but 20 and 51% above it in two compounds of Eu.", "The longitudinal e is largest in size along (x, y, z) = (0.00, 0.83, 0.56), at −0.25 C/m². Of that, −0.02 comes from the electrons with the atoms held, and −0.23 from the atoms' shifts.", "A plate's most nearly longitudinal thickness vibration has a coupling k² of up to 1.0%, with the plate's normal along (x, y, z) = (0.00, 0.79, 0.61). Along it, the static permittivity with the cell held is 6.4, and the stiffness against stretching is 108 GPa. A shear thickness vibration's k² is up to 2.1%, with the normal along b. Its motion is along (x, y, z) = (0.00, 0.00, 1.00), with an e of 0.20 C/m² in size and a stiffness at zero field of 33.2 GPa. The static permittivity along that normal is 6.2.", "In a film that its substrate holds in the plane, the transverse coefficient e₃₁,f, which is the charge on its faces for a stretch in the plane, is up to 0.30 C/m² in size, with the film's normal along c. With that normal, e₃₁,f is −0.30 C/m² for a stretch along (x, y, z) = (0.00, 1.00, 0.00), against −0.22 for one across that. Of the −0.30, +0.13 comes from the electrons with the atoms held, and −0.43 from the atoms' shifts. The harvesting figure e₃₁,f²/ε is up to 1.5 GPa, with the normal along c, where the film's relative permittivity is 6.9.", "In size, the largest longitudinal d is 3.3 pC/N, along c. The largest voltage coefficient g of a plate with electrodes on its faces, which is d over the free crystal's permittivity, both along its normal, is 53.9 mV m/N, along c. The largest shear coefficient of any cut is 6.2 pC/N in size, with the field along (x, y, z) = (0.00, 0.50, 0.87), and the shear in a plane that contains the field. The hydrostatic coefficient, which is the polarisation that an equal pressure on all sides gives, is 1.3 pC/N in size. For a field along the polar axis, in whichever sense gives the larger result, the least of the three principal strain coefficients is −3.0 pC/N.", "A comparison in PBEsol, with a U of 8.8 eV on Eu, on the crystal relaxed again, gave no result. Under a small strain the magnetic atoms' orbitals changed their filling, so the response couldn't be followed. That relaxation, and any run in PBEsol with phonons or Berry phases, count in this record's times, but not in its values.", "The remaining notes are on the crystal's structure and ground state.", "Its Eu has a moment of about 6 μB, which marks it as trivalent, or nearly so. The real trivalent ion has no moment in its ground state, since its orbital moment, which is left out here, cancels its spin. r²SCAN also puts its one empty majority-spin 4f level at or just above the Fermi level, which closes any real gap or makes it far too narrow.", "The magnetic order is undecided, since the lowest states are too close to rank with confidence.", "The gap depends on the order: in r²SCAN and on the same k-points, another state, with opposed spins and no net moment, has a gap that is 0.06 eV wider.", "A distortion to a lower symmetry shifts atoms by up to 0.04 Å, which is averaged out in the structure that is given."]}, "run_times": {"this_property": ["r²SCAN finite-difference Γ-point phonons with their ground state (32 atoms, 96 k-points, spin-polarised): 2.4 h on 16 vCPUs (Intel Xeon).", "r²SCAN single point with Berry-phase polarisation, 106 runs (32 atoms, spin-polarised): from 43 s (144 k-points) to 6.8 min (245 k-points) on 16 vCPUs, summing to 4.4 h.", "HSE06 single point (32 atoms, 24 k-points, spin-polarised): 2.5 min on 16 vCPUs (Intel Xeon).", "HSE06 DFPT permittivity and Born charges with their ground state (32 atoms, 24 k-points, further k-points of its own for the field's response, spin-polarised): 23 min on 32 vCPUs (Intel Xeon).", "PBEsol+U single point, 3 runs (spin-polarised): from 31 s to 44 s (both of those: 64 atoms, 12 k-points) on 16 vCPUs (Intel Xeon), summing to 2.0 min.", "PBEsol+U search for the lowest filling of the orbitals (64 atoms, 9 k-points, spin-polarised, light settings): 7.2 min on 16 vCPUs (Intel Xeon).", "PBEsol+U relaxation, 2 runs (64 atoms, spin-polarised): 2.5 min (12 k-points, 8 steps) and 4.7 min (48 k-points, 2 steps) on 16 vCPUs (Intel Xeon).", "PBEsol+U single point with band energies, 2 runs (32 atoms, 96 k-points, spin-polarised): 56 s (bands at 71 k-points) and 84 s (bands at 20 k-points) on 16 vCPUs (Intel Xeon).", "PBEsol+U DFPT Γ-point phonons, permittivity and Born charges with their ground state (32 atoms, 48 k-points, 4×4×4 k-mesh for the field's response in a reduced basis, spin-polarised): 4.0 h on 16 vCPUs (Intel Xeon).", "PBEsol+U single point with Berry-phase polarisation, 6 runs (32 atoms, 48 k-points, spin-polarised): 47 s to 2.9 min each on 16 vCPUs (Intel Xeon), summing to 8.3 min.", "Together these used 192 vCPU-hours."]}}